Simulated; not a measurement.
{"fragment": "I", "formula": "I", "covered_by": "CH3O*, 12 in the cell, or 7.9 a nm²", "face": "TaSi₂(10-12)", "about": "Part of a network of reactions for the thermal atomic layer deposition of TaSi2 on itself. The slab was cut from the crystal at rev-vdW-DF2's lattice (a = 4.800, c = 6.586 Å), and is 7.6 Å thick, with its lowest 52% of atoms held and Si outermost. In rev-vdW-DF2 it had the lowest surface energy of 24 endings of 6 low-index faces that aren't polar, each in its smallest cell, at chemical potentials midway between those of the film's equilibria with its two neighbouring solids. In rev-vdW-DF2's tests of this slab with Cl, CO and an adatom, a finer k-mesh than the energies' moved an energy of adsorption by up to 0.009 eV (0.6%), a wider cell (where the site was the same) by 0.01 eV (0.7%), and more held layers by 0.06 eV (3.8%), where the percentages are of those energies' mean size.", "method": "Plane-wave PAW DFT in our DFT code. rev-vdW-DF2 made the structures and vibrations, from starts that learned potentials proposed, and r²SCAN+rVV10, optB88-vdW and RPBE are single points on those structures. optB88-vdW is close kin to rev-vdW-DF2, so their agreement shows little. RPBE has no dispersion, so it binds large fragments too weakly, to the slab and to each other. A star marks what is adsorbed. Energies are electronic, with no zero-point energy unless they say so. PET-MAD ran with D3 dispersion. The slab is Ta27Si60, with its lowest 45 atoms held, in a cell of 1.53 nm² by 25 Å, with a dipole correction. Its k-mesh is 2×2 shifted for structures and 3×3 shifted for energies, which are extrapolated from a Gaussian smearing of 0.2 eV. Each energy had a search for lower electronic states. rev-vdW-DF2's also tested for a magnet, and the other methods have spin only where it found one. In a bond or a structure the slab's atoms are marked (s) and the layer's (l), and z is from the slab's highest atom under the layer alone. Atoms count as bonded within 1.22 times the sum of their covalent radii plus 0.1 Å, and hollows of different stacking aren't told apart. Wavenumbers are with the slab held still, so by the reduced mass the stretch of a bond to one of its atoms is too low, by up to about half where that atom is much the lighter. The layer is held still too, so the stretch of a heavy atom's bond to one of its light atoms can be several times too low. The layer's copies are spectators, and whatever the equation names is added to them. Every structure has that same count, which stay whole on the slab but are arranged anew, and its energy is taken against the layer alone, as its own search arranged it, which needn't be the lowest way. What is added can squeeze the spectators into the rest of a small cell, which can cost more than on a wide face at this coverage. Only a metal atom that is added, bare or in a complex, may bond to spectators, and not if one of its ligands is their like. Any other bond to one counts as another species, and so as another step. Whether such a layer would form, or last at a process's temperature, isn't tested here.", "the_layer_alone_in_rev-vdW-DF2": {"copies_by_their_bonds": {"O to 1 Si and 1 Ta": 7, "O to 1 Si": 5}, "it_rebuilds_the_face": "It moves atoms of the slab by up to about 1.5 Å."}, "known_errors": ["Against 9 binding energies of H, O and small molecules on Ru, Rh and Ir, derived from measurements, the mean absolute error was 0.33 eV (29% of the mean size) in rev-vdW-DF2, 0.49 (43%) in r²SCAN+rVV10, 0.33 (29%) in optB88-vdW and 0.29 (25%) in RPBE. In rev-vdW-DF2, all of them were too strong. RPBE's error is mostly that of NH₃ and two alkanes, which it binds too weakly or not at all. In rev-vdW-DF2, 7 differences between them of over 0.2 eV (0.61 on average) were 25% off, and 100% had the right sign. So rev-vdW-DF2 missed our pass mark (0.2 eV and 25%, with differences under 50% off and 85% right in sign). Trends between faces are barely tested. No measured case had a halogen, a precursor or a large ligand, or was on Mo or a compound.", "That check is of clean faces. Among spectators only two values were checked, water's binding among O on Ru and CO's barrier to burning among O on Rh (with 0.44 of a layer, against the measured 0.5), and the mean absolute error was 0.18 eV (20% of the mean size) in rev-vdW-DF2, 0.33 (37%) in r²SCAN+rVV10, 0.18 (21%) in optB88-vdW and 0.27 (30%) in RPBE. These are too few for a pass.", "A lower arrangement may exist. A fragment that is no step's reactant has seldom had such a start.", "Of 161 random states and tops on covered faces, a search twice as long from another seed found one lower by over 0.1 eV for 29 (18%), by 1.12 eV at most, and only a higher one for 25. It found one for 1 of the 2 that had none.", "In 14 random cases with no spin in the narrower cells, VASP's r²SCAN+rVV10 gave the saddles' heights over their two ends within 0.008 eV of this program's on average (1.0% of their mean size), and 0.04 eV at worst."], "search": "The learned potential PET-MAD relaxed 118 starts, and then 96 changes to the lowest. Some were set aside, as one of the slab's atoms left its site (11 starts). Another learned potential relaxed the lowest again. DFT relaxed 2 of the proposed structures.", "reaction": "I(g) → I*", "its_energy_eV": {"covered": {"rev-vdW-DF2": -2.6, "r²SCAN+rVV10": -2.74, "optB88-vdW": -2.61, "RPBE": -1.52, "range": "1.22 eV, 52% of their mean size (0.14 eV without RPBE)", "signs": "agree"}, "clean": {"rev-vdW-DF2": -2.78, "r²SCAN+rVV10": -2.81, "optB88-vdW": -2.75, "RPBE": -2.03}}, "rise_from_the_clean_face_eV": {"rev-vdW-DF2": 0.18, "r²SCAN+rVV10": 0.08, "optB88-vdW": 0.14, "RPBE": 0.51, "range": "0.43 eV, 189% of their mean size (0.10 eV without RPBE)", "signs": "agree"}, "in_rev-vdW-DF2": {"bonded": "I to 1 Si and 1 Ta", "bonded_on_the_clean_face": "I to 1 Si and 2 Ta", "bonds_to_the_slab_Å": {"I1–Si(s)": [2.99], "I1–Ta(s)": [3.03]}, "bader_charge_e": -0.43, "work_function_eV": {"the_layer_alone": 3.05, "with_it": 3.21}, "wavenumbers_cm-1": "72 85 93", "to_the_nearest_spectators_Å": ["I1–H(l) 2.82", "I1–H(l) 3.05", "I1–H(l) 3.09"], "structure_Å": "I1 0.00 0.00 0.97; Ta(s) 0.57 0.31 -1.99; Si(s) -1.86 -0.64 -1.29; H(l) 1.12 2.25 2.23; H(l) 2.84 0.38 2.03; H(l) -2.65 1.42 1.70"}, "notes_on_the_results": {"doubts": ["I*, with the layer, moves an atom of the slab by about 1.27 Å, so it doesn't simply lie on the face as that was cut.", "I* on the clean face moves an atom of the slab by 1.39 Å, so it doesn't simply lie on the face as that was cut."]}, "run_times": ["a search for a fragment's layers with the learned potential PET-MAD (197 atoms): 11,168 s on 16 vCPUs (AMD EPYC).", "anneals by molecular dynamics, and relaxations with a learned potential, and not DFT (147 atoms): 72 s on one shared H100.", "relaxations with a learned potential, and not DFT, 2 runs (147 to 148 atoms): 2 to 4 s each on one shared H100.", "rev-vdW-DF2 relaxation of a slab in our DFT code, 7 runs (147 to 148 atoms): 296 to 552 s each on 16 vCPUs (AMD EPYC, Intel Xeon).", "rev-vdW-DF2 single point on a slab in our DFT code, with a search for lower electronic states, 5 runs (147 to 148 atoms): 40 to 1,116 s each on 16 vCPUs (AMD EPYC, Intel Xeon).", "a search for a fragment's poses with the learned potential PET-MAD (88 atoms): 120 s on 16 vCPUs (AMD EPYC).", "a search for a fragment's poses among spectators with the learned potential PET-MAD (148 atoms): 1,679 s on 16 vCPUs (AMD EPYC).", "r²SCAN+rVV10 single point on a slab in our DFT code, with a search for lower electronic states, 3 runs (147 to 148 atoms): 237 to 743 s each on 16 vCPUs (AMD EPYC, Intel Xeon).", "optB88-vdW single point on a slab in our DFT code, with a search for lower electronic states, 3 runs (147 to 148 atoms): 75 to 179 s each on 16 vCPUs (AMD EPYC, Intel Xeon).", "RPBE single point on a slab in our DFT code, with a search for lower electronic states, 3 runs (147 to 148 atoms): 50 to 90 s each on 16 vCPUs (AMD EPYC).", "rev-vdW-DF2 force constants of an adsorbate by finite differences in our DFT code (148 atoms): 613 s on 16 vCPUs (Intel Xeon)."]}